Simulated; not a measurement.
{"formula": "Cu3PSe3S", "space_group": "Cm", "property": "point defect", "of": {"defect": "interstitial H"}, "method": {"name": "r²SCAN supercell at one k-point, searched from several starting structures in PBEsol, corrected for its size, and set against HSE06's band edges", "program": "VASP 6.6.1, with our DFT code for the band edges and the permittivity, and pydefect 0.10.1 for the correction", "known_error": "Hydrogen's levels were 0.07 eV from measured ones on average in eight semiconductors; formation energies were 0.5 eV off for Schottky and Frenkel pairs, nearly all in halides, and a like calculation of neutral oxygen vacancies was 0.8 eV off."}, "notes": ["H₂ is taken as no richer than at 1000 K and 1 bar, and all else is at 0 K. Steam and hydrogen's other gaseous compounds are counted only as solids at 0 K, so in a crystal that hydrogen reduces easily the true formation energy is higher.", "Only its likeliest places were calculated, so a lower one may have been missed. Only the nearest neighbours are listed, so longer bonds may be left out.", "The remaining notes are on the crystal's structure and ground state.", "r²SCAN puts Cu's and Ag's filled d levels too high, so such a compound's gap is typically 0.6 to 1.1 eV too narrow, and can close."], "caution": "Some of these results are doubtful; see the notes after them.", "values": {"host_band_gap_eV": 1.13, "stable_charges": [1, -1], "transition_levels": [{"charges": "+1/-1", "above_valence_band_eV": 0.51, "below_conduction_band_eV": 0.62}], "formation_energy_with_fermi_level_at_valence_band_top_eV": {"+1": 1.2, "0": 2.09, "-1": 2.21}, "formation_energy_with_fermi_level_in_mid_gap_eV": 1.64, "growth_for_these_energies": {"favours_the_defect": "most", "chemical_potentials_from_elements_at_0_K_eV": {"H": -0.71}, "in_equilibrium_with": ["H₂ gas at 1000 K and 1 bar"]}, "capture_of_a_carrier": {"charge_before": 0, "captures": "hole", "zero_phonon_line_eV": 0.9, "relaxation_energy_eV": 0.27, "mean_phonon_energy_meV": 24, "huang_rhys_factor": 11.1, "classical_barrier_to_nonradiative_capture_eV": 0.36, "emission_peak_if_radiative_eV": 0.63, "emission_width_at_300_K_eV": 0.29}}, "structure": {"cell": {"a": 7.631, "b": 7.695, "c": 6.525, "beta": 125.21}, "sites": [["Cu", "2a", 0, 0, 0], ["Cu", "4b", 0.0215, 0.2646, 0.5257], ["P", "2a", 0.5215, 0, 0.0083], ["Se", "2a", 0.1551, 0, 0.7593], ["Se", "4b", 0.1388, 0.2603, 0.2568], ["S", "2a", 0.6315, 0, 0.7748]], "relaxed_in": "r²SCAN", "starting_structure": "a calculated one from the Open Quantum Materials Database"}, "ground_state": {"method": "r²SCAN", "program": "our DFT code", "energy_above_hull_meV_per_atom": 11, "magnetic_order": "none"}, "notes_on_the_results": {"notes": ["Charges from +1 to −1 were calculated, in a supercell of 48 atoms whose images lie 10.1 Å apart. There, at one mean-value k-point, away from Γ, VASP relaxed twelve defect structures with PBEsol, and then, with r²SCAN, the best at each charge that the defect held. A relaxation stops, often at its first step in the second functional, once it is predicted to gain under 4 meV more in the first or 8 meV in the second, and that gain is counted. One that runs out of steps may have up to 50 meV left. The size correction (after Kumagai and Oba) uses a static permittivity of 12.4 to 13.0 by axis, from our DFT code's perturbation theory with r²SCAN. That functional gives this crystal a direct gap of only 0.52 eV, so the permittivity is a rough one, from a coarse k-mesh that avoids the points of high symmetry.", "Aligned by the mean electrostatic potential, HSE06's valence-band top lies 0.55 eV below r²SCAN's, and its conduction-band bottom 0.15 eV above r²SCAN's, whose gap is 0.43 eV with the supercell's settings. Unless it is said below, a deep level stays put while those edges move, so its depth changes by that edge's shift.", "The level (+1/−1) takes more than one electron at once (negative U), and there the charge 0 lies 0.39 eV higher.", "At a charge of +1, it has 1 Se at 1.56 Å and 1 Cu at 1.85 Å, and one Cu atom has moved 0.7 Å away from it. At a charge of −1, it has 1 P at 1.43 Å.", "At a charge of 0 the defect can capture a hole from the valence-band top, which frees 0.90 eV. The atoms then move, by 4.3 amu^½ Å in mass-weighted distance, and give 0.27 eV to phonons, so the emission peaks at 0.63 eV. By the forces that set off that motion, the phonons' mean energy is 24 meV, and so the Huang–Rhys factor is 11. That makes the band 0.19 eV wide at half its height in the cold, and 0.29 eV at 300 K. The two states' parabolas cross 0.36 eV up, which is the classical barrier to capture without light. Any error in HSE06's gap passes into these energies. This capture is at the level (+1/0), 0.90 eV above the valence-band top and 0.23 eV below the conduction-band bottom. That isn't among the levels above, since the state at a charge of 0 misses being stable by 0.39 eV where it comes nearest. In that state, with one unpaired electron and 46% of the atoms' spin on one Se and one P, it has 1 Se at 1.53 Å and 1 Cu at 1.86 Å. Stiff modes rule the phonons' mean energy, so the Huang–Rhys factor is a lower bound. In our tests in GaN, this method's emission peaks were 0.15 to 0.9 eV too low.", "The remaining notes are on the crystal's structure and ground state.", "The crystal lies 11 meV per atom above another structure of this formula, one from our own calculations in space group Pmn2_1."]}, "run_times": {"this_property": ["Our DFT code, r²SCAN single point (8 atoms, 60 k-points): 7 s on 4 vCPUs (Intel Xeon 6975P-C).", "Our DFT code, HSE06 single point with band energies (8 atoms, 100 k-points, bands at 3 k-points): 86 s on 16 vCPUs (AMD EPYC).", "Our DFT code, r²SCAN single point with band energies (8 atoms, 128 k-points, bands at 4 k-points): 14 s on 4 vCPUs (AMD EPYC).", "Our DFT code, r²SCAN DFPT permittivity and Born charges with their ground state (8 atoms, 60 k-points): 2.8 min on 16 vCPUs (AMD EPYC).", "Our DFT code, r²SCAN DFPT Γ-point phonons with their ground state (8 atoms, 60 k-points): 11 min on 16 vCPUs (AMD EPYC).", "pydefect, finite-size charge corrections, 14 runs: 2 to 3 s each on 4 vCPUs (AMD EPYC), summing to 37 s.", "Its runs, timed or not, include those on the perfect crystal, and any on an element, but not those behind its hull of competing phases."]}}